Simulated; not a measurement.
{"formula": "Cu2BeSiS4", "space_group": "I-42m", "property": "point defect", "of": {"defect": "Cr on Cu's site"}, "method": {"name": "HSE06 supercell at one k-point, with the atoms held where r²SCAN left them after a search in PBEsol, and corrected for its size", "program": "VASP 6.6.1, with our DFT code for the band gap and the permittivities, and pydefect 0.10.1 for the correction", "known_error": "Twelve levels of V to Ni in five semiconductors, none an oxide or halide, lay 0.2 eV too near the valence band on average and up to 0.75."}, "notes": ["Charges from +3 to −3 were calculated, in a supercell of 48 atoms whose images lie 9.5 Å apart. There, at one mean-value k-point, away from Γ, VASP relaxed 43 defect structures with PBEsol, and then, with r²SCAN, the best at each charge that the defect held. A relaxation stops, often at its first step in the second functional, once it is predicted to gain under 4 meV more in the first or 8 meV in the second, and that gain is counted. One that runs out of steps may have up to 50 meV left. The size correction (after Kumagai and Oba) uses a static permittivity of 8.3 to 8.8 by axis.", "Only the nearest neighbours are listed, so longer bonds may be left out.", "The remaining notes are on the crystal's structure and ground state.", "r²SCAN puts Cu's and Ag's filled d levels too high, so such a compound's gap is typically 0.6 to 1.1 eV too narrow, and can close."], "caution": "Some of these results are doubtful; see the notes after them.", "values": {"host_band_gap_eV": 2.71, "stable_charges": [1, 0, -2], "further_charges_may_be_stable": true, "transition_levels": [{"charges": "+1/0", "above_valence_band_eV": 0.85, "below_conduction_band_eV": 1.86}, {"charges": "0/-2", "above_valence_band_eV": 2.58, "below_conduction_band_eV": 0.13}]}, "structure": {"cell": {"a": 5.005, "c": 10.596}, "sites": [["Cu", "4d", 0, 0.5, 0.25], ["Be", "2a", 0, 0, 0], ["Si", "2b", 0, 0, 0.5], ["S", "8i", 0.2493, 0.2493, 0.1158]], "relaxed_in": "r²SCAN", "starting_structure": "a calculated one, made by putting other elements into a structure from the Materials Project or the Crystallography Open Database and relaxing it with the learned potential PET-OMat"}, "ground_state": {"method": "r²SCAN", "program": "our DFT code", "energy_above_hull_meV_per_atom": 35, "magnetic_order": "none"}, "notes_on_the_results": {"notes": ["VASP then ran HSE06 on seven of the defect's structures and on the perfect cell, with the atoms held. Those are the states that were stable in r²SCAN or might become so, with any other spin that lay lowest in PBEsol but that neither of the two could hold, and the hybrid hasn't tested any other charge. The valence-band top is the perfect cell's highest level, moved by r²SCAN's step from its k-point to the true top, and the gap of 2.7 eV is HSE06's by our DFT code.", "As the Fermi level rises through the gap, the defect's charge goes from +1 to 0, then −2. (+1/0) lies 0.85 eV above the valence-band top and 1.86 eV below the conduction-band bottom. (0/−2) lies 2.58 eV above the valence-band top and 0.13 eV below the conduction-band bottom. It takes more than one electron at once (negative U), and there the charge −1 lies 1.01 eV higher.", "Counting from the valence-band top, the study from r²SCAN's energies, in the same gap, has (+2/+1) at 0.06 eV; (+1/0) at 0.98 eV; (0/−2) at 2.55 eV.", "At a charge of +1, with four unpaired electrons and 94% of the atoms' spin on one Cr, it has 4 S at 2.31 to 2.42 Å, where Cu had 4 S at 2.27 Å. At a charge of 0, with five unpaired electrons and 93% of the atoms' spin on one Cr, it has 4 S at 2.38 Å, where Cu had 4 S at 2.27 Å. At a charge of −2, with three unpaired electrons and 88% of the atoms' spin on one Cr, it has 4 S at 2.26 to 2.43 Å and 1 Si at 2.54 Å, where Cu had 4 S at 2.27 Å (of which 1 S is now 2.79 Å away), and lies 1.0 Å off the site, and one S atom has moved 1.1 Å towards the defect's site.", "At a charge of +3 the run of a structure that isn't among the stable ones in r²SCAN didn't finish soundly, and is left out.", "Where Cr has a partly filled d or f shell, its levels are less sure, since its structures and spins come from semilocal functionals, and a hybrid too can misplace such a shell. That near the conduction-band bottom, and at so high a charge, (0/−2) may not lie in the gap at all, given the error of the correction for the cell's size.", "HSE06 often makes so wide a gap too narrow, by a few tenths of an eV or, in the widest, by over 2 eV, so levels may lie further from one edge or both than is given, and one just inside the true gap may be missed.", "The remaining notes are on the crystal's structure and ground state.", "The crystal lies 35 meV per atom above another structure of this formula, one from our own calculations in space group I-4."]}, "run_times": {"this_property": ["Our DFT code, r²SCAN single point (8 atoms, 75 k-points): 7 s on 4 vCPUs (AMD EPYC).", "Our DFT code, HSE06 single point with band energies (8 atoms, 75 k-points, bands at 4 k-points): 46 s on 16 vCPUs (AMD EPYC).", "Our DFT code, r²SCAN single point with band energies (8 atoms, 147 k-points, bands at 4 k-points): 11 s on 4 vCPUs (AMD EPYC).", "Our DFT code, r²SCAN DFPT Γ-point phonons, permittivity and Born charges with their ground state (8 atoms, 128 k-points, further k-points of its own for the field's response): 20 s on 16 vCPUs (AMD EPYC).", "pydefect, finite-size charge corrections, 51 runs: 2 to 3 s each on 4 vCPUs, summing to 1.9 min.", "Its runs, timed or not, include those on the perfect crystal, and the semilocal search for the defect's structures."]}}